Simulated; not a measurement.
{"formula": "UAl3", "space_group": "Pm-3m", "property": "relaxed structure and ground state", "method": {"name": "PBEsol", "program": "dft", "in_general": "The crystal is relaxed with density functional theory in a plane-wave PAW code, using PBEsol, a GGA functional, with spin. DFT starts from a learned potential's guess (PET-MAD or PET-OMat) where that lies near the starting structure, and from the starting structure too where the guess goes far. A few collinear magnetic orders are tried wherever a moment survives, and the relaxation keeps the starting symmetry unless such an order lowers it. All this is at 0 K, for perfectly ordered crystals, without zero-point energy, spin–orbit coupling, a Hubbard U or long-range dispersion forces.", "caveats": ["The moments on uranium are the spins alone, without the orbital moment, which opposes the spin and is usually as large or larger. The real moments on uranium, and their order, may be quite different, and in many such metals they vanish.", "Spin–orbit coupling, which is left out, splits the 5f bands of uranium, and DFT can miss strong correlation in them, so the real states at the Fermi level may be quite different."]}, "notes": ["The moments on uranium are the spins alone, without the orbital moment, which opposes the spin and is usually as large or larger. The real moments on uranium, and their order, may be quite different, and in many such metals they vanish.", "Uranium has no stable isotope, so this crystal is radioactive."], "caution": "Some of these results are doubtful; see the notes after them.", "values": {"volume_Å3_per_atom": 18.75, "density_g_per_cm3": 7.06, "formation_energy_eV_per_atom": -0.053, "band_gap_eV": 0.0, "magnetic_order": "antiferromagnetic", "net_spin_moment_μB_per_formula_unit": 0.0, "largest_atomic_spin_moment_μB": 1.87}, "structure": {"cell": {"a": 4.217}, "sites": [["U", "1a", 0, 0, 0], ["Al", "3c", 0, 0.5, 0.5]], "relaxed_in": "PBEsol", "starting_structure": "a calculated one from the Materials Project", "before_relaxation": {"space_group": "Pm-3m", "cell": {"a": 4.28}, "sites": [["U", "1a", 0, 0, 0], ["Al", "3c", 0, 0.5, 0.5]]}}, "notes_on_the_results": {"notes": ["Relaxed UAl₃: space group Pm-3m, 4 atoms in the primitive cell, 18.75 Å³ per atom, 7.06 g/cm³", "Neighbours: U has 12 Al at 2.98 Å [cuboctahedron]. Al has 4 U at 2.98 Å and 8 Al at 2.98 Å [cuboctahedron].", "Formation energy: −0.053 eV per atom, from α-U (space group Cmcm) and fcc Al (space group Fm-3m).", "Magnetism: antiferromagnetic, with no net moment. Spins are opposed in all of the U–U pairs at 4.22 Å and in none at 5.96 Å. The spins form alternating (111) layers, 2.4 Å apart. The moments within atomic spheres, whose radii are about 0.4 of each atom's shortest bond and so grow with it, are U ±1.87 μB.", "This is the lowest state found from five collinear starts. On the structure relaxed from parallel spins, rougher runs with fewer k-points give the states these energies in meV per U, by the share of U–U pairs that are opposed: this order (all at 4.22 Å), −50; parallel, 0; 1/3 at 4.22 Å, +9.7; 2/3 at 4.22 Å, +14.6. With the full k-points, and relaxed only where that promised a gain, this state lies 35 meV per U below parallel spins. Relaxing this order promised next to no gain, so its structure is the one to which the parallel start relaxed. The list leaves out the state without moments, which lies at +97.", "The fillings of the 5f orbitals in these states weren't compared, so some of the difference between them may not be a coupling of the spins. A test from parallel spins can end in the filling that they have here, and so can't rule that out.", "Band gap (PBEsol): none, so it is a metal. The density of states at the Fermi level, averaged over about 0.1 eV, is 2.19 per eV per atom. Spin–orbit coupling, which is left out, splits the 5f bands of uranium, and DFT can miss strong correlation in them, so the real states at the Fermi level may be quite different."]}, "run_times": {"this_calculation": ["PBEsol single point, 8 runs: from 3 s (4 atoms, 500 k-points, light settings) to 15 s (8 atoms, 9×9×9 k-mesh, spin-polarised) on 4 vCPUs, summing to 58 s.", "PBEsol single point (8 atoms, 9×9×9 k-mesh, spin-polarised): 20 s on 16 vCPUs (Intel Xeon).", "PBEsol relaxation, 2 runs (4 atoms, spin-polarised): 16 s (500 k-points, 5 steps) and 35 s (2,916 k-points, 4 steps) on 4 vCPUs.", "PBEsol single point with band energies (8 atoms, 9×9×9 k-mesh, bands at 68 k-points, spin-polarised): 32 s on 4 vCPUs (Intel Xeon).", "Together these used 15 vCPU-minutes."]}}